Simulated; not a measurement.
{"formula": "Ca3Pd2Sn4", "space_group": "C2/m", "property": "orbital make-up of the electronic states", "method": {"name": "r²SCAN, with Löwdin's projections of the states", "program": "our DFT code", "known_error": "In our tests on 61 crystals, our DFT code and VASP agreed within 0.05 eV on a centre and 1 point on a share nine times in ten, but another choice of orbitals often changes a share by 10 to 60% of itself, and typically moves a centre by 0.1 eV, or by 0.3 for an early metal's d and 0.7 for a metal's p."}, "notes": ["Our DFT code projects the states on free atoms' orbitals, made orthogonal by Löwdin's method, and our own script averages over energy, so counts and shares are approximate.", "A shell's centre is the mean energy of the middle 80% of its filled states, over all its element's atoms, and its marks are the means around their 10% and 90% points. Its count includes its share of the bonds, so a formally empty shell has one too.", "Energies are from the Fermi level, and states are counted down to −12 eV, or −17 for Sn 5s and Sn 5p. A shell may have gaps between its marks, so its centre is a mean and needn't be a level. Weight in a distant band can pull a mark far out, and the centre too.", "Densities of states are of both spins, and are converged to about 5%, except beside narrow peaks and in dips. Those at the Fermi level are averaged over about 0.1 eV, so beside a steep edge they take in its tail.", "The rest of the states lies in shells that aren't named, such as most elements' outer s, or in no orbital, as between the atoms. Most metals' empty p shells aren't projected on, so their neighbours' counts and shares take in part of that weight.", "The empty d shell of Ca is projected on for the shares, and not for the counts.", "The d shell of Ca is wide enough to take in part of the neighbours' states, so its weight at the Fermi level can be too high.", "These states are calculated without spin–orbit coupling, which would split Sn 5p."], "values": {"filled_shells": {"Pd 4d": {"electrons_per_atom": 9.4, "centre_eV": -3.22, "lower_mark_eV": -4.2, "upper_mark_eV": -1.9}, "Sn 5s": {"electrons_per_atom": 1.6, "centre_eV": -7.39, "lower_mark_eV": -9.2, "upper_mark_eV": -2.6}, "Sn 5p": {"electrons_per_atom": 3.2, "centre_eV": -2.44, "lower_mark_eV": -5.2, "upper_mark_eV": -0.5}}, "states_at_the_fermi_level_per_eV_per_atom": 0.45, "mean_states_per_eV_per_atom_in_ranges_from_the_fermi_level": {"−1.5 to 0 eV": 0.5, "−0.3 to 0 eV": 0.44, "0 to 0.3 eV": 0.38, "0 to 1.5 eV": 0.39}, "shares_at_the_fermi_level_percent": {"Sn 5p": 49, "Ca 3d": 27, "Pd 4d": 11, "Sn 5s": 4, "the rest": 8}, "states_at_the_fermi_level_per_eV_per_atom_of_its_element": {"Ca 3d": 0.37, "Pd 4d": 0.23, "Sn 5s": 0.037, "Sn 5p": 0.5}}, "structure": {"cell": {"a": 11.105, "b": 4.765, "c": 8.998, "beta": 107.33}, "sites": [["Ca", "2a", 0, 0, 0], ["Ca", "4i", 0.3743, 0, 0.3131], ["Pd", "4i", 0.3282, 0, 0.6537], ["Sn", "4i", 0.1008, 0, 0.4138], ["Sn", "4i", 0.2847, 0, 0.9252]], "relaxed_in": "r²SCAN", "starting_structure": "a calculated one from the Alexandria database"}, "ground_state": {"method": "r²SCAN", "program": "our DFT code", "energy_above_hull_meV_per_atom": 25, "magnetic_order": "none"}, "notes_on_the_results": {"notes": ["Within 1.5 eV of the Fermi level the density of states, per eV and atom and averaged over about 0.1 eV, is highest (0.61) at −1.05 eV. Within 1.5 eV of the Fermi level it is lowest (0.28) at +1.45 eV."]}, "run_times": {"this_property": ["Our DFT code, r²SCAN single point with density of states, 2 runs (9 atoms, 256 k-points, 1,800-point k-mesh for the density of states): 26 to 40 s each on 16 vCPUs (AMD EPYC).", "Of these, the runs added for the analysis of the shells (methods run: r²SCAN) used 11 vCPU-minutes.", "Of these, the runs added for the analysis of the Fermi level (methods run: r²SCAN) used 6.9 vCPU-minutes.", "A calculation may also rest on runs that weren't added for it."]}}